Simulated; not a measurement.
{"formula": "BaCaRhIn2", "space_group": "P4/mmm", "property": "Bader charges", "method": {"name": "r²SCAN, with Bader's analysis of the density", "program": "our DFT code", "known_error": "In our tests on over 100 crystals, our DFT code's and VASP's mean charges of an element differed by 0.01 e in the median, and by about 0.3 e at most, in perchlorates, where our DFT code's match a calculation with all the electrons."}, "notes": ["A Bader charge is not an oxidation state: in a salt it's usually smaller, and in an alloy it also counts how the atoms share the space.", "Our own script averages the atoms' charges, and gives any maximum of the density on a bond between two like atoms of a non-metal or metalloid to those atoms.", "Electrons between the atoms, as in an electride, count as an atom's unless the density has a maximum there."], "values": {"mean_charges_e": {"Ba": 1.02, "Ca": 1.25, "Rh": -1.37, "In": -0.45}, "mean_basin_volumes_Å3": {"Ba": 32.7, "Ca": 16.3, "Rh": 27.5, "In": 35.3}}, "structure": {"cell": {"a": 5.272, "c": 5.292}, "sites": [["Ba", "1a", 0, 0, 0], ["Ca", "1c", 0.5, 0.5, 0], ["Rh", "1d", 0.5, 0.5, 0.5], ["In", "2e", 0, 0.5, 0.5]], "relaxed_in": "r²SCAN", "starting_structure": "a calculated one from the Alexandria database"}, "ground_state": {"method": "r²SCAN", "program": "our DFT code", "energy_above_hull_meV_per_atom": 77, "magnetic_order": "none"}, "run_times": {"this_property": ["Our DFT code, r²SCAN single point with Bader charges (5 atoms, 588 k-points): 15 s on 4 vCPUs (AMD EPYC)."]}}